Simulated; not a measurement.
{"reaction": "BCl2(O2CH) → BHCl2 + CO2", "what": "β-Hydride elimination from O2CH in dichloro(formato)borane, in the gas", "ligands": {"O2CH": "formato"}, "about": "Each species is calculated as one uncharged molecule in vacuum, in its lowest form found, whatever its form in a real solid, liquid or vapour. Molecules are chosen to fill series, and some have never been made.", "series": ["β-Hydride elimination from O2CH in MCl2(O2CH), in the gas", "β-Hydride elimination from X in BCl2X, in the gas"], "method": {"program": "The DFT code, in Gaussian basis sets, with all electrons and scalar relativity (X2C).", "structures": "Shapes, conformers and spins were searched with the learned potential OrbMol-v2. The lowest few of each spin were then relaxed in PBE0-D3(BJ), which also gave the harmonic vibrations. That used x2c-TZVPPall on C and H, and the energies' basis on other atoms.", "energies": "Single points on those structures, each with a search for lower electronic states, in x2c-TZVPPall (quadruple zeta from K on) with added diffuse functions, and with no counterpoise correction. Open shells are unrestricted, and so is a singlet where that lowers it. Each species has the spin that is lowest in ωB97M-V, which is the main method. ωB97M(2) is a double hybrid.", "CCSD(T)": "On restricted Hartree–Fock orbitals, in x2c-TZVPPall, plus MP2's change on going to x2c-QZVPPall with added diffuse functions. Hf to Hg instead have cc-pwCVTZ-PP and cc-pwCVQZ-PP, with core potentials. The valence is correlated, with any shells just under it, and the rest is frozen. It isn't extrapolated to a complete basis.", "thermal_terms": "An ideal gas at 1 bar, of rigid rotors with PBE0-D3(BJ)'s unscaled harmonic vibrations. The entropy of modes under about 100 cm⁻¹ is damped by Grimme's formula. Only one conformer counts, so entropies and free energies of floppy molecules are rough. All the methods share these terms, and the spin–orbit shift.", "charges_and_bond_orders": "Intrinsic charges and spin populations come from the DFT code's own form of intrinsic atomic orbitals, and bond orders are Wiberg–Mayer indices in similar orbitals.", "spin_orbit_coupling": "Only degenerate radicals' first-order lowering is counted, from their PBE0 orbitals, or for a free atom from the DFT code's built-in PBE atom."}, "check_against_measurements": "This kind of step is unchecked, as the check had no such case. On 16 measured enthalpies of reductive elimination (of H2, CH4, SiH4 or a halogen, mostly from groups 13 and 14), ωB97M-V is off by a mean of 11 kJ/mol (3.7%), and passes the marks that were set beforehand.", "check_of_the_search": "Of 139 random reactions that were searched again, with 2.5 times the effort and other random starts, 0 of 263 species and 2 of 32 saddles came out over 4 kJ/mol lower. The largest fall in a barrier was 41 kJ/mol (13%). The reaction enthalpies moved by a mean of 0.1 kJ/mol (0.04%). That leaves out 1 whose repeat hadn't ended.", "products_less_reactants": {"enthalpy_at_298_K_kJ_per_mol": {"ωB97M-V": 64.1, "PBE0-D3(BJ)": 63.1, "r²SCAN-D4": 57.3, "ωB97M(2)": 56.7, "CCSD(T)": 59.6}, "agreement": "The 5 values agree on its sign. They span 7 kJ/mol, or 12% of ωB97M-V's.", "its_parts_kJ_per_mol": {"ωB97M-V electronic energy": 73.1, "spin–orbit shift": 0.0, "PBE0-D3(BJ) zero-point energy": -10.7, "heating to 298 K": 1.7}, "PBE0-D3(BJ)_entropy_at_298_K_J_per_mol_K": 132, "ωB97M-V_Gibbs_energy_at_1_bar_kJ_per_mol": {"298 K": 25, "500 K": -3, "700 K": -30}, "D3(BJ)_dispersion's_part_of_PBE0's_value_kJ_per_mol": 6.6}, "barrier": {"path": "One step, in the reactant's spin, in which a hydrogen moves from the ligand's β carbon to the centre, through a four-membered ring. No other mechanism was searched, and one may be faster.", "search": "It's the lowest found in 16 tries with the learned potential OrbMol-v2, refined in PBE0-D3(BJ). It was followed downhill to both sides in PBE0-D3(BJ) too.", "check_against_measurements": "This reaction counts as unchecked, as the check had too few cases like it. A check on 9 measured activation energies (of β-hydride elimination from alkyls of B, Al and Ga, and of the decay of SiH4, Si2H6 and GeH4) missed its marks, as only 5 gave a saddle in PBE0. With ωB97M-V added for such saddles, 9 of the same cases give one, and ωB97M-V is off by a mean of 10 kJ/mol (6.3%), and most on Si2H6, whose saddle lies under its products. Its changes between like molecules are 83% off, and too few are clear for a verdict.", "from_the_separate_reactants_to_the_saddle_without_tunnelling": {"enthalpy_at_298_K_kJ_per_mol": {"ωB97M-V": 166.9, "PBE0-D3(BJ)": 153.8, "r²SCAN-D4": 148.3, "ωB97M(2)": 166.2, "CCSD(T)": 171.2}, "agreement": "The 5 values agree on its sign. They span 23 kJ/mol, or 14% of ωB97M-V's.", "its_parts_kJ_per_mol": {"ωB97M-V electronic energy": 177.2, "spin–orbit shift": 0.0, "PBE0-D3(BJ) zero-point energy": -8.7, "heating to 298 K": -1.7}, "PBE0-D3(BJ)_entropy_at_298_K_J_per_mol_K": -18, "ωB97M-V_Gibbs_energy_at_1_bar_kJ_per_mol": {"298 K": 172, "500 K": 175, "700 K": 179}, "D3(BJ)_dispersion's_part_of_PBE0's_value_kJ_per_mol": -0.8}, "saddle_in_PBE0-D3(BJ)": {"imaginary_wavenumber_cm⁻¹": 495, "breaking": [{"bond": "C–H", "length_Å": 1.583, "order": 0.21}, {"bond": "B–O", "length_Å": 1.611, "order": 0.56}], "forming": [{"bond": "B–H", "length_Å": 1.293, "order": 0.63}], "moving_hydrogen's_intrinsic_charge_e": 0.06, "centre's_intrinsic_charge_e": 0.12, "atoms_Å": "B 0.000 0.000 0.000; Cl -1.129 -1.347 -0.231; Cl 1.113 -0.002 1.379; O 0.791 0.318 -1.367; C 0.172 1.380 -1.390; O -0.118 2.403 -1.838; H -0.636 1.124 -0.052"}}, "rates": {"method": "Transition-state theory for this one path, with no tunnelling or recrossing. It's capped where the step or its reverse would outrun the collisions of hard spheres 5 Å across. It's the forward rate alone, in the high-pressure limit, so a small molecule at a reactor's pressure can be far slower, and a surface far faster. The rates aren't checked against measurements, and an error of 10 kJ/mol changes one 8-fold at 300 °C. The methods share their entropies, whose error can be tenfold too, and isn't in the spread.", "200 °C": {"log10_of_the_rate_per_s": {"ωB97M-V": -6.3, "PBE0-D3(BJ)": -4.9, "r²SCAN-D4": -4.3, "ωB97M(2)": -6.2, "CCSD(T)": -6.8}, "spread_across_methods_in_powers_of_ten": 2.5, "in_ωB97M-V": {"set_by": "the saddle", "ΔH_kJ_per_mol": 166, "log10_of_the_prefactor_of_exp(−ΔH/RT)_per_s": 12.0}}, "300 °C": {"log10_of_the_rate_per_s": {"ωB97M-V": -3.0, "PBE0-D3(BJ)": -1.8, "r²SCAN-D4": -1.3, "ωB97M(2)": -3.0, "CCSD(T)": -3.4}, "spread_across_methods_in_powers_of_ten": 2.1, "in_ωB97M-V": {"set_by": "the saddle", "ΔH_kJ_per_mol": 166, "log10_of_the_prefactor_of_exp(−ΔH/RT)_per_s": 12.1}}, "400 °C": {"log10_of_the_rate_per_s": {"ωB97M-V": -0.7, "PBE0-D3(BJ)": 0.3, "r²SCAN-D4": 0.8, "ωB97M(2)": -0.6, "CCSD(T)": -1.0}, "spread_across_methods_in_powers_of_ten": 1.8, "in_ωB97M-V": {"set_by": "the saddle", "ΔH_kJ_per_mol": 165, "log10_of_the_prefactor_of_exp(−ΔH/RT)_per_s": 12.1}}}, "species": [{"species": "BCl2(O2CH)", "name": "dichloro(formato)borane", "formula": "CHBCl2O2", "spin": "singlet", "starts_relaxed": {"by the learned potential": 24, "by DFT, until clearly higher": 4}, "in_PBE0-D3(BJ)": {"bonds_to_the_centre": [{"ligand": "Cl", "count": 2, "distances_Å": {"B–Cl": 1.742}, "bond_order": 1.19, "relaxed_force_constant_N_per_m": 362, "ligand's_intrinsic_charge_e": -0.07}, {"ligand": "O2CH", "count": 1, "binds": "by 1 of its 2 possible donor atoms", "distances_Å": {"B–O": [1.365, 2.923]}, "sum_of_those_bonds'_orders": 1.05, "relaxed_force_constant_N_per_m": 543, "ligand's_intrinsic_charge_e": -0.23}], "angles_degrees": {"Cl–B–Cl": [120], "Cl–B–O": [117, 123]}, "centre's_charge_e": {"intrinsic": 0.36, "Bader": 2.19}, "dipole_moment_D": 1.8, "highest_filled_level_eV": -9.03, "orbital_gap_eV": 7.4, "zero_point_energy_kJ_per_mol": 80.9, "entropy_at_298_K_J_per_mol_K": 350, "strongest_harmonic_infrared_bands_[cm⁻¹,km/mol]": [[1010, 401], [1091, 79], [1272, 884], [1413, 64], [1863, 266]], "atoms_Å": "B 0.000 0.000 0.000; Cl -0.423 -1.683 -0.157; Cl 1.258 0.490 1.096; O -0.749 0.889 -0.715; C -0.410 2.155 -1.082; O 0.694 2.533 -1.283; H -1.322 2.752 -1.206"}}, {"species": "BHCl2", "name": "dichloroborane", "formula": "HBCl2", "spin": "singlet", "starts_relaxed": {"by the learned potential": 16, "by DFT, until clearly higher": 3}, "in_PBE0-D3(BJ)": {"bonds_to_the_centre": [{"ligand": "H", "count": 1, "distances_Å": {"B–H": 1.186}, "bond_order": 0.95, "relaxed_force_constant_N_per_m": 395, "ligand's_intrinsic_charge_e": 0.03}, {"ligand": "Cl", "count": 2, "distances_Å": {"B–Cl": 1.734}, "bond_order": 1.27, "relaxed_force_constant_N_per_m": 369, "ligand's_intrinsic_charge_e": -0.05}], "angles_degrees": {"Cl–B–Cl": [121], "Cl–B–H": [120]}, "centre's_charge_e": {"intrinsic": 0.07, "Bader": 2.01}, "dipole_moment_D": 0.47, "highest_filled_level_eV": -9.27, "orbital_gap_eV": 7.47, "zero_point_energy_kJ_per_mol": 39.0, "entropy_at_298_K_J_per_mol_K": 268, "strongest_harmonic_infrared_bands_[cm⁻¹,km/mol]": [[745, 27], [783, 9], [911, 177], [1095, 256], [2697, 69]], "atoms_Å": "B 0.000 0.000 0.000; H -0.209 -0.085 -1.164; Cl 1.224 1.085 0.574; Cl -0.923 -0.961 1.110"}}, {"species": "CO2", "name": "carbon dioxide", "formula": "CO2", "smiles": "O=C=O", "spin": "singlet"}], "run_times": ["search over shapes, conformers and spins, with the learned potential OrbMol-v2, 3 runs (3 to 7 atoms): 7 to 41 s each on 4 vCPUs (AMD EPYC).", "PBE0-D3(BJ) relaxations and vibrations, in the DFT code, 3 runs (3 to 7 atoms): 24 to 131 s each on 4 vCPUs (AMD EPYC).", "single points in four functionals, with PBE0's charges and bond orders, in the DFT code, 4 runs (3 to 7 atoms): 18 to 37 s each on 4 vCPUs (AMD EPYC).", "CCSD(T) in a triple-zeta basis, and MP2 in a quadruple-zeta one, in the DFT code, 2 runs (7 atoms): 21 to 43 s each on 8 vCPUs (AMD EPYC).", "CCSD(T) in a triple-zeta basis, and MP2 in a quadruple-zeta one, in the DFT code, 2 runs (3 to 4 atoms): 6 to 15 s each on 4 vCPUs (AMD EPYC).", "search for the saddle point, with the learned potential OrbMol-v2 (7 atoms): 60 s on 4 vCPUs (AMD EPYC).", "PBE0-D3(BJ) saddle search and vibrations, in the DFT code (7 atoms): 187 s on 4 vCPUs (AMD EPYC)."]}